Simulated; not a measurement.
{"material": "amorphous La₀.₉Zn₀.₁O₁.₄₅ on Ga₂AsP", "family": "amorphous insulators on silicon, germanium and other cubic channels", "design": {"channel": "Ga2AsP", "host": "La", "guest": "Zn", "share": 0.1, "nitrogen": 0}, "what": "one cell of amorphous La₀.₉Zn₀.₁O₁.₄₅", "formula": "La34Zn4O55", "method": "Quenched from the melt with the learned potential PET-MAD, which also gave the vibrations, and relaxed with its cell in r²SCAN (our DFT code). The gap with vibrations is from one snapshot, so its difference from the gap at rest is noisy. A gap is at Γ. It passes over one filled level for every 20 anions, and up to as many empty ones that are spread over fewer than ten atoms. The optical permittivity is from r²SCAN in VASP.", "check_against_measurements": {"summary": "This method failed its check, against internal photoemission from one group on 12 channels and photoemission from seven groups on silicon. Between channels, a change in the insulator's conduction edge over the channel's valence edge was 0.68 eV off (root mean square), where 0.5 was allowed and predicting no change gives 0.70. A change of insulator was 0.69 eV off for electrons, against 0.64, and 0.87 for holes, against 0.92. Without silica, both were about twice as far off as predicting no change. Against internal photoemission, the conduction edges of insulators other than silica lay 0.5 eV too low on silicon, on average, and 0.5 eV too high on germanium. Barriers for holes were 0.7 eV too high on average, and Al₂O₃'s and HfO₂'s on silicon 0.9 to 2.3 eV too high. Nine of the alloy channels weren't compared, SiGe among them. The channel's gap, which the barrier for electrons subtracts, is unchecked, as are the density, the permittivity and the bonds.", "properties": {}}, "caveats": ["By our own rule, a cell is partly crystallised if its cations' strongest Bragg peak is over half a perfect crystal's. Glassy ones have 0.15 to 0.4 of it, and some lie between.", "The hybrid's gaps of these glasses can miss those of real films by about 2 eV either way. Silica's is 9.9 eV against a measured 8.9 (Afanas'ev and Stesmans, 2000)."], "quench_ps": 15.3, "partly_crystallised": false, "density_g_cm3": 6.188, "optical_permittivity_zz": 4.365, "gap_ev": {"r2scan": 3.549, "hse06": 4.531, "dielectric_dependent_pbe0": 5.087, "dielectric_dependent_pbe0_with_vibrations": 4.934}, "cations": {"La": {"anions_around": 6.471, "median_bond_angstrom": 2.469}, "Zn": {"anions_around": 4.0, "median_bond_angstrom": 1.996}}, "largest_force_left_ev_angstrom": 0.045, "structure_from_learned_potential": {"lattice_angstrom": [[11.612, 0.0, 0.0], [0.0, 11.612, 0.0], [0.0, 0.0, 11.612]], "sites_fractional": [["O", 0.535, 0.1427, 0.189], ["La", 0.9412, 0.7373, 0.2966], ["O", 0.0584, 0.4811, 0.7181], ["La", 0.9034, 0.3029, 0.3298], ["O", 0.1789, 0.1565, 0.0279], ["O", 0.5327, 0.1421, 0.6841], ["O", 0.9981, 0.7223, 0.6481], ["La", 0.3784, 0.0586, 0.584], ["La", 0.5743, 0.6828, 0.2437], ["La", 0.5741, 0.3394, 0.2518], ["O", 0.2494, 0.6574, 0.1498], ["O", 0.8654, 0.6422, 0.4531], ["Zn", 0.1916, 0.1079, 0.3767], ["La", 0.4716, 0.2727, 0.83], ["O", 0.802, 0.5564, 0.6808], ["O", 0.4592, 0.3689, 0.0465], ["O", 0.7594, 0.0003, 0.9168], ["La", 0.7648, 0.8204, 0.0149], ["O", 0.9204, 0.182, 0.0037], ["La", 0.9648, 0.0403, 0.4952], ["La", 0.0094, 0.0496, 0.1323], ["O", 0.6676, 0.604, 0.0432], ["O", 0.547, 0.5495, 0.6037], ["O", 0.6759, 0.514, 0.2816], ["O", 0.9097, 0.4546, 0.9336], ["La", 0.1938, 0.5162, 0.2861], ["O", 0.1255, 0.6903, 0.3952], ["O", 0.1289, 0.9547, 0.4322], ["La", 0.3837, 0.7715, 0.8345], ["O", 0.5319, 0.1146, 0.9338], ["La", 0.2519, 0.8375, 0.3078], ["La", 0.6806, 0.1827, 0.5509], ["La", 0.3058, 0.5184, 0.9941], ["O", 0.7682, 0.3159, 0.1731], ["O", 0.5032, 0.8842, 0.2409], ["O", 0.3033, 0.1756, 0.7517], ["Zn", 0.2187, 0.5549, 0.7418], ["La", 0.1653, 0.8286, 0.5975], ["O", 0.3685, 0.3695, 0.2977], ["La", 0.1228, 0.7783, 0.0307], ["O", 0.0465, 0.1655, 0.3125], ["O", 0.7919, 0.9799, 0.6382], ["La", 0.3171, 0.24, 0.1524], ["O", 0.644, 0.7475, 0.4387], ["O", 0.5555, 0.8579, 0.9514], ["La", 0.4001, 0.4439, 0.4878], ["O", 0.3397, 0.8755, 0.4799], ["O", 0.3044, 0.0547, 0.2599], ["O", 0.1955, 0.4454, 0.4924], ["La", 0.0188, 0.5484, 0.5312], ["O", 0.2524, 0.1883, 0.5069], ["O", 0.6393, 0.4056, 0.8493], ["O", 0.5863, 0.3422, 0.4515], ["O", 0.2924, 0.895, 0.9743], ["La", 0.722, 0.1563, 0.0455], ["O", 0.8046, 0.1304, 0.4013], ["La", 0.8306, 0.5151, 0.1145], ["O", 0.7925, 0.7508, 0.8226], ["O", 0.8013, 0.0094, 0.1538], ["O", 0.3087, 0.9223, 0.7244], ["O", 0.8755, 0.8837, 0.4204], ["La", 0.4547, 0.9765, 0.0656], ["Zn", 0.4629, 0.0444, 0.3156], ["O", 0.864, 0.368, 0.5199], ["La", 0.0596, 0.3156, 0.9649], ["O", 0.5584, 0.7945, 0.7097], ["La", 0.706, 0.9497, 0.3268], ["La", 0.8457, 0.3698, 0.7512], ["O", 0.7511, 0.7735, 0.2145], ["La", 0.7092, 0.5162, 0.4857], ["O", 0.0321, 0.9464, 0.9505], ["La", 0.1752, 0.3017, 0.6601], ["La", 0.6358, 0.6117, 0.7869], ["O", 0.4632, 0.5968, 0.9054], ["O", 0.9331, 0.6901, 0.0457], ["La", 0.8037, 0.7829, 0.5935], ["O", 0.4154, 0.6076, 0.3786], ["O", 0.7708, 0.1954, 0.7378], ["O", 0.9825, 0.4916, 0.2718], ["O", 0.0663, 0.9949, 0.6791], ["O", 0.1826, 0.6505, 0.8832], ["La", 0.9126, 0.0586, 0.8023], ["O", 0.5524, 0.0501, 0.451], ["O", 0.299, 0.6723, 0.6577], ["O", 0.03, 0.2341, 0.783], ["La", 0.9586, 0.635, 0.8292], ["La", 0.1972, 0.0364, 0.8515], ["La", 0.4704, 0.7363, 0.5357], ["O", 0.2846, 0.4119, 0.8092], ["Zn", 0.5721, 0.4791, 0.9881], ["O", 0.0763, 0.8694, 0.2023], ["O", 0.193, 0.3947, 0.1088], ["La", 0.6189, 0.9799, 0.785]]}, "structure_after_r2scan": {"lattice_angstrom": [[11.485, -0.227, -0.087], [-0.227, 11.65, 0.038], [-0.087, 0.038, 11.766]], "sites_fractional": [["O", 0.571, 0.1223, 0.1914], ["La", 0.9373, 0.7391, 0.2981], ["O", 0.0491, 0.4846, 0.7186], ["La", 0.9152, 0.3087, 0.3316], ["O", 0.1799, 0.1618, 0.0166], ["O", 0.5319, 0.1352, 0.6805], ["O", 0.9924, 0.7286, 0.6495], ["La", 0.3774, 0.0553, 0.5764], ["La", 0.5708, 0.6783, 0.2565], ["La", 0.585, 0.3285, 0.247], ["O", 0.2527, 0.6678, 0.1537], ["O", 0.8633, 0.6433, 0.4536], ["Zn", 0.2039, 0.1283, 0.3751], ["La", 0.4818, 0.2669, 0.826], ["O", 0.7947, 0.5551, 0.6791], ["O", 0.462, 0.3675, 0.0518], ["O", 0.7561, 0.9958, 0.9151], ["La", 0.7603, 0.8143, 0.0143], ["O", 0.9253, 0.1836, 0.9907], ["La", 0.9733, 0.0418, 0.4937], ["La", 0.0174, 0.0567, 0.124], ["O", 0.6689, 0.6064, 0.0455], ["O", 0.5321, 0.5213, 0.6057], ["O", 0.6736, 0.5086, 0.2808], ["O", 0.912, 0.459, 0.9323], ["La", 0.2008, 0.5276, 0.2929], ["O", 0.1266, 0.7016, 0.4004], ["O", 0.15, 0.9765, 0.4424], ["La", 0.3787, 0.7714, 0.8367], ["O", 0.5296, 0.1142, 0.9324], ["La", 0.257, 0.8487, 0.3113], ["La", 0.6874, 0.1752, 0.5508], ["La", 0.3056, 0.5261, 0.0054], ["O", 0.7817, 0.3157, 0.1723], ["O", 0.4912, 0.8795, 0.2449], ["O", 0.3044, 0.1849, 0.7449], ["Zn", 0.2061, 0.5544, 0.7591], ["La", 0.1638, 0.832, 0.5981], ["O", 0.3772, 0.3578, 0.2926], ["La", 0.122, 0.7837, 0.0372], ["O", 0.0595, 0.1762, 0.3057], ["O", 0.7878, 0.9815, 0.6379], ["La", 0.3125, 0.2454, 0.1439], ["O", 0.6327, 0.7147, 0.4489], ["O", 0.5485, 0.8549, 0.9505], ["La", 0.3962, 0.4005, 0.4779], ["O", 0.3449, 0.8637, 0.4856], ["O", 0.3119, 0.0656, 0.2582], ["O", 0.186, 0.4424, 0.4876], ["La", 0.018, 0.5526, 0.5325], ["O", 0.2797, 0.2109, 0.5014], ["O", 0.641, 0.4058, 0.8565], ["O", 0.5916, 0.3279, 0.4446], ["O", 0.2914, 0.899, 0.9728], ["La", 0.7301, 0.1582, 0.0372], ["O", 0.8145, 0.1333, 0.4014], ["La", 0.8335, 0.5139, 0.1112], ["O", 0.7867, 0.7492, 0.8227], ["O", 0.8132, 0.0162, 0.1491], ["O", 0.3122, 0.9251, 0.7258], ["O", 0.8761, 0.8874, 0.4212], ["La", 0.4582, 0.973, 0.0665], ["Zn", 0.4688, 0.0441, 0.3124], ["O", 0.8664, 0.3693, 0.5204], ["La", 0.0675, 0.3257, 0.953], ["O", 0.5492, 0.7837, 0.7063], ["La", 0.7117, 0.9662, 0.3117], ["La", 0.8441, 0.371, 0.7523], ["O", 0.7442, 0.7839, 0.2196], ["La", 0.7034, 0.5097, 0.486], ["O", 0.0332, 0.9479, 0.9482], ["La", 0.1728, 0.3065, 0.662], ["La", 0.6283, 0.6046, 0.7808], ["O", 0.4602, 0.5905, 0.9009], ["O", 0.9287, 0.6948, 0.0486], ["La", 0.7969, 0.7832, 0.5883], ["O", 0.4005, 0.5908, 0.375], ["O", 0.7635, 0.195, 0.7457], ["O", 0.9812, 0.5035, 0.2739], ["O", 0.0684, 0.0008, 0.6776], ["O", 0.1791, 0.6535, 0.8955], ["La", 0.9114, 0.0586, 0.8012], ["O", 0.5549, 0.0499, 0.4494], ["O", 0.2808, 0.6729, 0.6699], ["O", 0.0255, 0.2369, 0.7719], ["La", 0.9531, 0.6414, 0.8276], ["La", 0.2017, 0.0382, 0.8478], ["La", 0.4496, 0.7044, 0.5396], ["O", 0.2493, 0.4094, 0.8364], ["Zn", 0.5702, 0.4817, 0.9899], ["O", 0.0773, 0.8771, 0.2056], ["O", 0.1891, 0.3983, 0.1135], ["La", 0.6147, 0.9733, 0.7828]]}, "run_times": ["r²SCAN and HSE06 on the channel's crystal in our DFT code (8 atoms): 49 s on 16 vCPUs (AMD EPYC).", "melt, quench and vibrations of the glass with PET-MAD, 6 runs (93 atoms): 1,707 to 2,538 s each on 4 vCPUs (AMD EPYC).", "r²SCAN relaxation of the glass in our DFT code, 6 runs (93 atoms): 210 to 1,555 s each on 16 vCPUs (AMD EPYC, Intel Xeon).", "levels of the glass in our DFT code, once with HSE06 and twice with dielectric-dependent PBE0, 6 runs (93 atoms): 296 to 939 s each on 16 vCPUs (AMD EPYC, Intel Xeon).", "melt and quench of the insulator on the channel with PET-MAD, 10 runs (215 atoms): 622 to 1,944 s each on 16 vCPUs (AMD EPYC, Intel Xeon).", "r²SCAN relaxation of the stack in our DFT code, 10 runs (215 atoms): 263 to 791 s each on 16 vCPUs (AMD EPYC, Intel Xeon)."]}